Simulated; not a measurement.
{"film": "amorphous ZrO₂", "guest": "Y", "charge": "+3", "method": "Plane-wave PAW DFT in our DFT code, at Γ, in fixed periodic cells with one added atom of the guest. Many starts were proposed by a learned potential, and r²SCAN found every structure here, with a cutoff of 330 eV, coarse grids and a held total spin. Energies are single points at those structures, with a free spin and the program's search for lower electronic states, in r²SCAN, r²SCAN+rVV10 and PBEsol at 570 eV, and in HSE06 and DD-PBE0 at 510 eV. (The cutoffs are smooth, and the program's warnings quote their upper ends, 10% higher.) Another method may prefer another site, spin or path than r²SCAN's. DD-PBE0 is PBE0 with 1/ε∞ of exact exchange, here 0.22. A full shell with a wide gap was tested for a magnetic state only in r²SCAN. There is no spin–orbit coupling, and no thermal or zero-point term. A cell's highest filled and lowest empty Kohn–Sham levels are given where they lie at the guest, shifted for its images, which can put them outside the gap.", "cells": "The film is modelled by 6 periodic cells, with no surface, which were chosen from 12 for a low energy and a wide gap. First the learned potential PET-MAD-S 1.6 quenched them from the melt at a median rate of about 70 K/ps, with springs to keep hot anions from pairing. r²SCAN, in an earlier build of our DFT code, then aged each by keeping whichever of over 100 local disturbances lowered it, and r²SCAN+rVV10 relaxed it to zero stress. This record uses 3 of them.", "check_against_measurements": "This film and charge haven't been checked. In the method's main check, which it missed, singly charged ions' barriers in SiO₂ and As₂Se₃ were about a quarter too low. Six looser comparisons were from 56% too low to 31% too high, and four disputed or doubtful measurements were missed by factors of 2 to 9.", "known_errors": "Cells' barriers scatter by a median 21% of their mean. A missed chain leaves a barrier too high, and a missed site too low. Searched twice as hard from another seed, 11 barriers under 2.8 eV moved by a mean of 7% (37% at worst). Higher ones are usually too high: 11 moved by a mean of 12% (39% at worst), mostly downwards. The RPA, at r²SCAN's structures, differed from 113 full shells' barriers by a mean of 4%, and VASP's r²SCAN from 14 barriers by 1%. In cells four times as large, 9 barriers at charge +1 moved by a mean of 1.4%, and 3 other saddles weren't found again. Real films have rarer and deeper traps, and other defects, than a few small cells do.", "film_alone": {"atoms_in_a_cell": {"O": 72, "Zr": 36}, "density_g_per_cm3": 5.51, "r²SCAN_permittivity_at_Γ_as_a_median_of_three_cells": {"static": 21.48, "optical": 4.61}, "gap_at_Γ_eV": {"r²SCAN": 4.1, "r²SCAN+rVV10": 4.09, "PBEsol": 3.59, "HSE06": 5.17, "DD-PBE0": 5.66}}, "definitions": "A cell's barrier is the highest top on the lowest chain of hops found that takes the guest from its lowest site to a site at least 10 Å away, and counts from the lowest site. The search, in r²SCAN, pulled the guest from the low sites in many directions, ran elastic bands between some of them, converged the saddles that mattered, and relaxed to both sides of each. The other methods were run only at the first site and r²SCAN's one or two highest tops, so they can miss their own highest. It's that atom's own barrier, with no field and no other defect. The charge is the whole cell's, and the barrier has no correction for its images. The film's strain energy is that of its atoms as they stand, with the guest taken away, over the untouched film. Its lasting change compares the last site with the first, each emptied and relaxed. Two of the film's atoms count as bonded up to 0.33 Å over their covalent radii's sum, unless both are Si, Ge, B or P and they share two or more N, O or C neighbours. A bond is listed as broken or made only if their distance also changes by over 0.5 Å, and a metal's contacts with metals, Si or Ge aren't listed.", "this_charge's_mean_energy_over_the_stablest_at_mid-gap_eV": {"r²SCAN": 0.0, "HSE06": 0.0}, "methods_spread_percent_of_r²SCAN's": 9, "methods_agree_on_the_cells'_order": true, "rates": {"about": "log₁₀ of the rate a second of such a move, from each method's mean barrier, with an assumed prefactor of 10¹³ a second, no field, and the film and the charge unchanged. An error of 0.2 eV is 1.5 powers of ten at 400 °C.", "100 °C": {"r²SCAN": -49.4, "r²SCAN+rVV10": -49.7, "PBEsol": -44.3, "HSE06": -49.8, "DD-PBE0": -49.5, "r²SCAN's_slowest_and_fastest_cells": [-64.4, -40.7]}, "400 °C": {"r²SCAN": -21.6, "r²SCAN+rVV10": -21.7, "PBEsol": -18.7, "HSE06": -21.8, "DD-PBE0": -21.7, "r²SCAN's_slowest_and_fastest_cells": [-29.9, -16.7]}}, "by_cell": {"cell 1": {"search": "7 paths that a learned potential proposed, 435 pulls and 31 bands met 172 sites and 56 converged saddles, in 19,079 force calls, of which the last 4,161 gained little or nothing.", "r²SCAN": {"lowest_site": {"film's_bonds_changed": {"broken": {"Zr–O": 5}, "made": {"Zr–O": 5}}, "neighbours_Å": "O 2.21, O 2.21, O 2.27, O 2.31, O 2.33, O 2.40, O 2.66", "guest's_Bader_charge_e": 2.25, "cell's_moment_μB": 0, "film's_strain_energy_eV": 4.07, "atoms_within_3.6_Å_of_the_guest_xyz": "O -1.12 1.71 -0.85; O 1.14 -1.54 1.11; O 1.34 1.12 1.46; O -0.47 -0.35 -2.23; O -1.66 -1.63 0.02; O -1.68 0.54 1.62; O 1.81 1.44 -1.31; O 2.60 -1.19 -1.43; O 0.34 -2.85 -1.63; Zr 1.59 -0.36 2.94; Zr -0.31 -3.33 0.32; Zr 1.37 0.45 -3.05; Zr 0.47 3.10 -1.27; Zr -2.48 0.49 -2.32; Zr -2.36 2.43 0.67; Zr -2.72 -1.33 1.88"}, "highest_top": {"distance_from_the_lowest_site_Å": 1.7, "film's_bonds_changed_since_then": {"broken": {"Zr–O": 12}, "made": {"Zr–O": 10}}, "neighbours_Å": "O 2.09, O 2.14, O 2.26, O 2.39, O 2.41, O 2.72, O 2.81, O 2.83, O 3.11", "guest's_Bader_charge_e": 2.2, "cell's_moment_μB": 0, "film's_strain_energy_eV": 6.18, "atoms_within_3.6_Å_of_the_guest_xyz": "O 2.05 -0.14 0.37; O -1.06 0.91 -1.62; O -2.09 -0.68 0.55; O 0.75 -2.27 -0.12; O 0.07 -0.48 2.36; O 1.61 -0.05 -2.19; O 0.86 1.99 1.79; O -1.86 1.65 1.34; Zr -2.71 1.24 -0.48; Zr 1.67 -1.67 1.93; O 1.88 2.28 -0.98; Zr -1.97 -0.07 2.59; Zr 0.47 2.03 -2.53; Zr 2.59 -1.72 -1.04; Zr 2.64 1.82 1.03"}, "hops": [{"top_eV": 2.92, "neighbours_at_the_top_Å": "O 2.10, O 2.24, O 2.25, O 2.26, O 2.32, O 2.47, O 2.66", "next_site_eV": 2.27, "neighbours_there_Å": "O 2.12, O 2.25, O 2.26, O 2.29, O 2.32, O 2.44, O 2.52", "guest_moves_Å": 0.4, "film's_largest_move_Å": 2.1, "lesser_sites_passed": 1}, {"top_eV": 3.97, "neighbours_at_the_top_Å": "O 2.09, O 2.14, O 2.26, O 2.39, O 2.41, O 2.72, O 2.81, O 2.83, O 3.11", "next_site_eV": 2.76, "neighbours_there_Å": "O 2.14, O 2.17, O 2.17, O 2.18, O 2.29, O 2.42, O 3.06", "guest_moves_Å": 3.9, "film's_largest_move_Å": 0.6}, {"top_eV": 3.5, "neighbours_at_the_top_Å": "O 2.04, O 2.10, O 2.13, O 2.19, O 2.50, O 2.67", "next_site_eV": 1.35, "neighbours_there_Å": "O 2.06, O 2.17, O 2.17, O 2.21, O 2.35, O 2.39, O 2.87", "guest_moves_Å": 1.2, "film's_largest_move_Å": 1.4}, {"top_eV": 3.7, "neighbours_at_the_top_Å": "O 2.06, O 2.08, O 2.12, O 2.17, O 2.55, O 2.72", "next_site_eV": 3.02, "neighbours_there_Å": "O 2.08, O 2.13, O 2.14, O 2.16, O 2.53, O 2.57, O 2.66", "guest_moves_Å": 2.7, "film's_largest_move_Å": 0.9}, {"top_eV": 3.75, "neighbours_at_the_top_Å": "O 2.09, O 2.12, O 2.12, O 2.14, O 2.41, O 2.60, O 2.69", "next_site_eV": 2.15, "neighbours_there_Å": "O 2.16, O 2.16, O 2.22, O 2.35, O 2.39, O 2.53", "guest_moves_Å": 2.3, "film's_largest_move_Å": 2.0, "lesser_sites_passed": 4}, {"top_eV": 3.02, "neighbours_at_the_top_Å": "O 2.13, O 2.15, O 2.21, O 2.48, O 2.70, O 2.97, O 3.03, O 3.14", "next_site_eV": 2.55, "neighbours_there_Å": "O 2.23, O 2.24, O 2.24, O 2.26, O 2.41, O 2.59, O 2.65, O 2.99", "guest_moves_Å": 2.0, "film's_largest_move_Å": 0.9, "lesser_sites_passed": 1}], "film's_bonds_changed_at_the_end": {"broken": {"Zr–O": 7}, "made": {"Zr–O": 8}}, "lasting_change_in_the_film_eV": 1.09}}, "cell 2": {"search": "10 paths that a learned potential proposed, 162 pulls and 8 bands met 112 sites and 38 converged saddles, in 10,186 force calls, of which the last 4,793 gained little or nothing.", "r²SCAN": {"lowest_site": {"film's_bonds_changed": {"broken": {"Zr–O": 5}, "made": {"Zr–O": 6}}, "neighbours_Å": "O 2.25, O 2.27, O 2.31, O 2.32, O 2.33, O 2.33, O 2.98", "guest's_Bader_charge_e": 2.28, "cell's_moment_μB": 0, "film's_strain_energy_eV": 4.19, "atoms_within_3.6_Å_of_the_guest_xyz": "O 0.80 2.00 -0.63; O 1.19 -1.35 -1.38; O -1.68 -1.37 -0.80; O -1.43 1.69 0.70; O 2.19 0.32 0.72; O 0.12 -0.28 2.31; O -1.35 0.77 -2.54; O -0.06 -3.30 0.18; Zr 1.67 0.90 2.77; Zr -0.82 3.22 -0.57; O 1.55 0.87 -2.98; O -2.75 -0.52 2.05; Zr 2.83 2.02 -0.39; Zr 1.82 -2.99 -0.36"}, "highest_top": {"distance_from_the_lowest_site_Å": 5.8, "film's_bonds_changed_since_then": {"broken": {"Zr–O": 11}, "made": {"Zr–O": 8}}, "neighbours_Å": "O 2.04, O 2.16, O 2.17, O 2.23, O 2.39, O 3.08", "guest's_Bader_charge_e": 2.17, "cell's_moment_μB": 0, "film's_strain_energy_eV": 6.73, "atoms_within_3.6_Å_of_the_guest_xyz": "O 0.24 -2.03 -0.06; O -1.60 0.20 -1.43; O 2.05 0.14 -0.70; O 0.94 0.64 1.91; O -1.79 -0.30 1.55; O -0.78 2.42 1.69; O 0.16 2.96 -0.83; Zr 2.30 -2.07 -0.17; Zr 1.21 2.67 1.01; Zr -3.14 0.19 0.01; Zr -0.78 0.94 3.12; Zr -1.00 0.95 -3.12; O 1.92 -1.96 2.08; O 0.89 0.59 -3.33"}, "hops": [{"top_eV": 5.23, "neighbours_at_the_top_Å": "O 2.11, O 2.14, O 2.19, O 2.24, O 2.39, O 2.40", "next_site_eV": 3.54, "neighbours_there_Å": "O 2.11, O 2.15, O 2.20, O 2.24, O 2.36, O 2.43, O 2.93, O 3.10", "guest_moves_Å": 3.0, "film's_largest_move_Å": 3.3, "lesser_sites_passed": 4}, {"top_eV": 4.92, "neighbours_at_the_top_Å": "O 2.07, O 2.13, O 2.17, O 2.20, O 2.85, O 2.86, O 2.96, O 3.03", "next_site_eV": 0.17, "neighbours_there_Å": "O 2.21, O 2.22, O 2.23, O 2.27, O 2.33, O 2.36", "guest_moves_Å": 4.4, "film's_largest_move_Å": 2.3, "lesser_sites_passed": 2}, {"top_eV": 5.73, "neighbours_at_the_top_Å": "O 2.04, O 2.16, O 2.17, O 2.23, O 2.39, O 3.08", "next_site_eV": 0.34, "neighbours_there_Å": "O 2.09, O 2.21, O 2.24, O 2.27, O 2.30, O 2.42", "guest_moves_Å": 3.4, "film's_largest_move_Å": 3.4, "lesser_sites_passed": 7}, {"top_eV": 5.25, "neighbours_at_the_top_Å": "O 2.22, O 2.25, O 2.27, O 2.34, O 2.36, O 2.40, O 2.45, O 2.97", "next_site_eV": 3.06, "neighbours_there_Å": "O 2.25, O 2.27, O 2.31, O 2.33, O 2.34, O 2.35, O 2.38", "guest_moves_Å": 3.1, "film's_largest_move_Å": 3.1, "lesser_sites_passed": 2}, {"top_eV": 5.64, "neighbours_at_the_top_Å": "O 2.03, O 2.25, O 2.28, O 2.31, O 2.44, O 2.51, Zr 2.74", "next_site_eV": 3.67, "neighbours_there_Å": "O 2.22, O 2.23, O 2.23, O 2.25, O 2.31, O 2.51, O 2.73", "guest_moves_Å": 3.6, "film's_largest_move_Å": 1.4}, {"top_eV": 5.68, "neighbours_at_the_top_Å": "O 2.17, O 2.20, O 2.30, O 2.32, O 2.40, O 2.41, O 2.49", "next_site_eV": 4.07, "neighbours_there_Å": "O 2.11, O 2.28, O 2.33, O 2.33, O 2.35, O 2.37, O 2.64, O 2.91", "guest_moves_Å": 3.5, "film's_largest_move_Å": 2.7, "lesser_sites_passed": 8}], "film's_bonds_changed_at_the_end": {"broken": {"Zr–O": 10}, "made": {"Zr–O": 10}}, "lasting_change_in_the_film_eV": -1.04}}, "cell 3": {"search": "9 paths that a learned potential proposed, 226 pulls and 18 bands met 141 sites and 41 converged saddles, in 11,884 force calls, of which the last 4,997 gained little or nothing.", "r²SCAN": {"first_site": {"film's_bonds_changed": {"broken": {"Zr–O": 11}, "made": {"Zr–O": 11}}, "neighbours_Å": "O 2.13, O 2.15, O 2.29, O 2.29, O 2.31, O 2.33", "guest's_Bader_charge_e": 2.22, "cell's_moment_μB": 0, "film's_strain_energy_eV": 3.44, "atoms_within_3.6_Å_of_the_guest_xyz": "O 1.04 -0.04 1.85; O 1.56 -1.27 -0.74; O -0.24 -0.03 -2.28; O -1.57 0.84 1.45; O -0.87 -1.85 1.07; O 0.32 2.22 -0.62; Zr -1.45 1.87 -1.85; Zr 0.67 -2.14 -2.38; O -2.99 0.55 -1.27; Zr -0.13 1.23 3.13; Zr 0.71 -2.04 2.70; Zr -2.58 -0.83 2.17"}, "highest_top": {"distance_from_the_lowest_site_Å": 6.8, "film's_bonds_changed_since_then": {"broken": {"Zr–O": 8}, "made": {"Zr–O": 6}}, "neighbours_Å": "O 2.18, O 2.23, O 2.25, O 2.26, O 2.37, O 2.46, O 2.58, O 2.81", "guest's_Bader_charge_e": 2.2, "cell's_moment_μB": 0, "highest_filled_level": {"over_the_film's_valence_edge_eV": -0.3, "share_on_the_guest": 0.0}, "film's_strain_energy_eV": 8.47, "atoms_within_3.6_Å_of_the_guest_xyz": "O 0.55 1.21 1.73; O -0.49 2.02 -0.82; O 0.10 -1.46 1.71; O 0.93 -1.83 -0.94; O -1.85 0.20 1.48; O -1.98 -1.33 -0.61; O 2.43 0.86 0.08; O 1.17 0.51 -2.50; Zr 1.43 2.64 0.37; Zr -2.06 -2.01 1.29; Zr 0.18 -1.29 -2.89; Zr 1.80 -2.46 1.33; Zr -0.94 1.97 2.74; Zr -0.28 2.08 -2.89"}, "hops": [{"top_eV": 2.22, "neighbours_at_the_top_Å": "O 2.06, O 2.15, O 2.19, O 2.31, O 2.63, O 2.79, O 3.07", "next_site_eV": 1.54, "neighbours_there_Å": "O 2.16, O 2.16, O 2.18, O 2.26, O 2.27, O 2.91", "guest_moves_Å": 3.6, "film's_largest_move_Å": 0.4}, {"top_eV": 4.17, "neighbours_at_the_top_Å": "O 2.18, O 2.23, O 2.25, O 2.26, O 2.37, O 2.46, O 2.58, O 2.81", "next_site_eV": 1.11, "neighbours_there_Å": "O 2.12, O 2.19, O 2.27, O 2.28, O 2.35, O 2.35", "guest_moves_Å": 5.6, "film's_largest_move_Å": 2.9, "lesser_sites_passed": 5}, {"top_eV": 1.97, "neighbours_at_the_top_Å": "O 2.08, O 2.23, O 2.36, O 2.43, O 2.49, O 2.85, O 3.08", "next_site_eV": 1.27, "neighbours_there_Å": "O 2.17, O 2.18, O 2.31, O 2.41, O 2.45, O 2.90, O 2.93, O 2.95", "guest_moves_Å": 2.6, "film's_largest_move_Å": 0.5}], "film's_bonds_changed_at_the_end": {"broken": {"Zr–O": 5}, "made": {"Zr–O": 7}}, "lasting_change_in_the_film_eV": 1.44}}}, "doubts": ["Some of these results are doubtful; see the notes after them."], "notes_on_the_results": {"doubts": ["In cell 1 the guest leaves the film damaged, so a lower way probably exists, which may be a collective one.", "In the single step over the highest top in cell 2, one of the film's atoms moves 2.0 Å, and the guest only 0.1 Å. That may be what frees the guest, or a lower chain may avoid it.", "In cell 3 the guest leaves the film damaged, so a lower way probably exists, which may be a collective one."]}, "run_times": ["further relaxations at one charge, in r²SCAN at the searches' cutoff, in our DFT code, 3 runs (109 atoms): 1,179 to 2,382 s each on 8 vCPUs (AMD EPYC, Intel Xeon).", "a stretch of the search for hops, in r²SCAN at the searches' cutoff, in our DFT code, 8 runs (109 atoms): 318 to 8,285 s each on 16 vCPUs (AMD EPYC, AMD EPYC 9755, Intel Xeon, Intel Xeon 6975P-C).", "searches for saddles and their ends with a learned potential, and not DFT, 8 runs (109 atoms): 587 to 913 s each on one shared H100.", "saddles from proposed paths, in r²SCAN at the searches' cutoff, in our DFT code, 3 runs (109 atoms): 5,595 to 7,779 s each on 8 vCPUs (AMD EPYC, Intel Xeon).", "bands that could complete a lower chain, in r²SCAN at the searches' cutoff, in our DFT code, 3 runs (109 atoms): 35 to 40 s each on one H100.", "a stretch of the search for hops, in r²SCAN at the searches' cutoff, in our DFT code, 5 runs (109 atoms): 305 to 1,876 s each on one H100.", "single points in r²SCAN, with the search for lower states, in our DFT code, 12 runs (108 to 109 atoms): 66 to 554 s each on 8 vCPUs (AMD EPYC, AMD EPYC 9755).", "single points in r²SCAN, then r²SCAN+rVV10, then PBEsol, with the search for lower states, in our DFT code, 7 runs (109 atoms): 121 to 147 s each on 8 vCPUs (AMD EPYC, AMD EPYC 9755).", "single points in HSE06, then DD-PBE0, with the search for lower states, in our DFT code, 7 runs (109 atoms): 15 to 24 s each on one H100.", "relaxations of the film with the guest taken out, in r²SCAN at the searches' cutoff, in our DFT code, 4 runs (108 atoms): 236 to 1,642 s each on 4 vCPUs (AMD EPYC 9755, Intel Xeon).", "saddles from proposed paths, in r²SCAN at the searches' cutoff, in our DFT code (109 atoms): 80 s on one H100."]}